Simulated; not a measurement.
{"formula": "OsP2", "space_group": "Pnnm", "property": "the band gap as a Kohn–Sham gap plus an explicit derivative discontinuity", "method": {"name": "the GLLB-SC potential, starting from the crystal as relaxed in r²SCAN", "program": "GPAW 26.7.0", "run_in": "GLLB-SC", "in_general": "Kuisma and colleagues' potential (2010) models exact exchange, and jumps when an electron is added. It runs self-consistently on the ground state's structure, in any antiferromagnetic order, without spin–orbit coupling. Against measured gaps (Tran and Blaha's list, 2017), at measured cells, ours err by 0.35 eV without bias for 29 common s–p semiconductors. They average 0.8 eV too high for 19 wide-gap insulators, and 0.9 too low for four copper(I) compounds. GPAW gives the levels and the discontinuity, and our own scripts find the band edges. Any check in JDFTx uses pseudopotentials from an atomic solver of our own, since it can't read GPAW's files."}, "values": {"band_gap_in_GLLB-SC_in_eV": 1.31, "excess_of_the_least_direct_gap_over_the_band_gap_in_GLLB-SC_in_eV": 0.39}, "structure": {"cell": {"a": 5.101, "b": 5.909, "c": 2.943}, "sites": [["Os", "2a", 0, 0, 0], ["P", "4g", 0.1633, 0.3729, 0]], "relaxed_in": "r²SCAN", "starting_structure": "a measured one from the Crystallography Open Database"}, "notes_on_the_results": {"notes": ["Band gap in GLLB-SC, by GPAW, on the structure that r²SCAN gave: 1.31 eV, indirect, from a point near k = (0.5, 0.5, 0.14) to a point near k = (0, 0, 0.18). The least direct gap is 1.70 eV, at a point near k = (0, 0.24, 0.2). Here k is in the reciprocal axes of the conventional cell.", "The Kohn–Sham levels lie 0.94 eV apart, and the derivative discontinuity raises the empty ones by 0.38 eV.", "Band gap in r²SCAN itself, by our DFT code in the ground state: 0.90 eV, indirect, from a point near k = (0, 0.37, 0.19) to a point near k = (0, 0, 0.15)."]}, "run_times": {"this_calculation": ["GPAW, GLLB-SC ground state and band-edge search (6 atoms, 192 k-points): 56 s on 16 vCPUs (Intel Xeon)."]}}